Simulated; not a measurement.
{"formula": "Sr4RhO6", "space_group": "R-3c", "property": "pair of antisites", "of": {"defect": "Rh and Sr on each other's sites", "charge": 0}, "method": {"name": "r²SCAN supercell, relaxed in a fixed cell", "program": "dft", "known_error": "It wasn't checked against measurement; in our tests larger cells changed it by up to 0.52 eV, and may change it by more where the two atoms aren't neighbours or leave their sites."}, "notes": ["Two nearby atoms of unlike elements, from among Rh and Sr, were exchanged in a ferromagnetic supercell of 88 atoms that repeats every 11.9 Å, and all atoms were relaxed in the fixed cell.", "Only the neutral defect was calculated, though in a crystal with a gap a charged one may cost less.", "An element's sites are numbered in the order in which the structure lists them.", "The remaining notes are on the crystal's structure and ground state.", "r²SCAN can choose the wrong magnetic order, or give one to a crystal that really has none."], "caution": "The crystal's structure or ground state is in some doubt; see the notes after the results.", "structure": {"cell": {"a": 9.725, "c": 11.852}, "sites": [["Sr", "6a", 0, 0, 0.25], ["Sr", "18e", 0.3677, 0, 0.25], ["Rh", "6b", 0, 0, 0], ["O", "36f", 0.0267, 0.1842, 0.4009]], "relaxed_in": "r²SCAN", "starting_structure": "a calculated one from the Materials Project"}, "values": {"energy_to_exchange_two_nearby_atoms_eV": 2.86}, "ground_state": {"method": "r²SCAN", "program": "dft", "energy_above_hull_meV_per_atom": 0, "magnetic_order": "ferromagnetic", "kind_of_order_is_decided_in_this_method": false}, "notes_on_the_results": {"notes": ["The cheapest pair is Rh–Sr1 (2.96 Å), whose exchange takes 2.86 eV.", "The mean distance to the atoms that were nearest to each site goes from 2.05 to 2.45 Å with Sr on Rh's site (6 O) and from 2.45 to 2.01 Å with Rh on Sr1's site (6 O, which end at 1.92 to 2.10 Å). The distances that shorten by 0.4 Å or more, to under 3.6 Å, are 3 O–Rh from 2.45 to 1.94 Å, 1 O–Rh from 2.46 to 2.05 Å, 3 O–Sr from 4.41 to 2.86 Å, 2 O–Sr from 4.81 to 3.56 Å, 3 O–O from 3.24 to 2.74 Å, 3 O–O from 3.61 to 2.80 Å and 6 more, which may include new bonds. In all, 3 O move by 1.5 Å.", "The exchanged atoms' moments: Rh +0.6 μB, against +0.5 on its own site. Each is counted in a sphere whose size follows the atom's shortest bond, so part of a change can come from that. The crystal's gap in r²SCAN is 0.11 eV, and the swap leaves no level deep in it, and no free electrons or holes.", "A learned potential (PET-OMat) gave DFT its first guess, and found no other low minimum by pushing the atoms around this pair, leaving aside any in which it goes back. Further pairs were relaxed only with that potential, which puts Rh–Sr2 (3.25 Å), another Rh–Sr2 (3.25 Å) and Rh–Sr2 (3.23 Å) higher, though it can misrank them.", "The remaining notes are on the crystal's structure and ground state.", "The magnetic order is undecided, since the lowest states are too close to rank with confidence.", "A distortion to a lower symmetry strains the crystal by up to 0.8% and shifts atoms by up to 0.04 Å, which is averaged out in the structure that is given.", "Without a U, the gap in r²SCAN of a compound with moments on an open d shell can be several times too narrow.", "The ground state leaves out spin–orbit coupling, which is strong on Rh, and can change or remove the moments, and with them the order and any gap."]}, "run_times": {"this_property": ["The learned potential PET-OMat, relaxations of a supercell with an antisite pair (88 atoms, 4 defect positions): 62 s on 16 vCPUs (Intel Xeon).", "r²SCAN relaxation in a fixed cell, 2 runs (88 atoms, 8 k-points, spin-polarised): 2.7 min (8 steps) and 3.1 min (7 steps) on 16 vCPUs (AMD EPYC).", "r²SCAN single point, 5 runs (spin-polarised): from 22 s (22 atoms, 144 k-points) to 4.5 min (88 atoms, 36 k-points) on 16 vCPUs (AMD EPYC), summing to 8.2 min.", "r²SCAN single point (22 atoms, 32 k-points, spin-polarised): 25 s on 4 vCPUs (AMD EPYC).", "Together these used 4.0 vCPU-hours.", "Its runs, timed or not, include those on the perfect crystal."]}}